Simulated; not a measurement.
{"formula": "Y4GeTe4", "space_group": "C2/m", "property": "point defect", "of": {"defect": "Mn on Y's site", "site": ["Y", "4i", 0.4102, 0, 0.0944]}, "method": {"name": "HSE06 supercell at one k-point, with the atoms held where r²SCAN+rVV10 left them after a search in PBEsol, and corrected for its size", "program": "VASP 6.6.1, with our DFT code for the band gap and the permittivities, and pydefect 0.10.1 for the correction", "known_error": "Twelve levels of V to Ni in five semiconductors, none an oxide or halide, lay 0.2 eV too near the valence band on average and up to 0.75; those tests had no host whose gap r²SCAN closes."}, "notes": ["Where Mn has a partly filled d or f shell, its levels are less sure, since its structures and spins come from semilocal functionals, and a hybrid too can misplace such a shell.", "Only the nearest neighbours are listed, so longer bonds may be left out."], "caution": "Some of these results are doubtful; see the notes after them.", "values": {"host_band_gap_eV": 0.17, "stable_charges": [0, -1], "further_charges_may_be_stable": true, "transition_levels": [{"charges": "0/-1", "above_valence_band_eV": null, "below_conduction_band_eV": null}]}, "structure": {"cell": {"a": 14.326, "b": 4.29, "c": 10.53, "beta": 120.02}, "sites": [["Y", "4i", 0.1922, 0, 0.2917], ["Y", "4i", 0.4102, 0, 0.0944], ["Ge", "2a", 0, 0, 0], ["Te", "4i", 0.1945, 0, 0.7979], ["Te", "4i", 0.3987, 0, 0.5952]], "relaxed_in": "r²SCAN+rVV10", "starting_structure": "a guess, made by putting other elements into another crystal's structure, and relaxing or resizing it with learned potentials"}, "ground_state": {"method": "r²SCAN+rVV10", "program": "our DFT code", "energy_above_hull_meV_per_atom": 0, "magnetic_order": "none"}, "notes_on_the_results": {"notes": ["Charges from +4 to −2 were calculated, in a supercell of 54 atoms whose images lie 11.3 Å apart. There, at one mean-value k-point, away from Γ, VASP relaxed 43 defect structures with PBEsol, and then, with r²SCAN+rVV10, the best at each charge that the defect held. A relaxation stops, often at its first step in the second functional, once it is predicted to gain under 4 meV more in the first or 8 meV in the second, and that gain is counted. One that runs out of steps may have up to 50 meV left. The size correction (after Kumagai and Oba) uses a static permittivity of 17 to 24 by axis, from our DFT code's perturbation theory with r²SCAN. That functional gives this crystal next to no gap, so the permittivity is a rough one, from a coarse k-mesh that avoids the points of high symmetry. Of two sites it is on the one that is lowest at a charge of +4, by 0.06 eV in PBEsol. Its other charges were started only there, and on another site its levels may differ.", "VASP then ran HSE06 on six of the defect's structures and on the perfect cell, with the atoms held. Those are the states that were stable in r²SCAN or might become so, with any other spin that lay lowest in PBEsol but that neither of the two could hold, and the hybrid hasn't tested any other charge. The valence-band top is the perfect cell's highest level, moved by r²SCAN's step from its k-point to the true top, and the gap of 0.2 eV is HSE06's by our DFT code. Spin–orbit coupling is left out, and may narrow that gap by up to a few tenths of an eV.", "As the Fermi level rises through the gap, the defect's charge goes from 0 to −1. (0/−1) isn't settled: at a charge of 0, a further hole may well be held like the one before it, but this method can't show by how much. It isn't known whether the defect can turn positive.", "Counting from the valence-band top, the study from r²SCAN+rVV10's energies, in the same gap, has (0/−1) at 0.03 eV.", "At a charge of −1, with five unpaired electrons and 95% of the atoms' spin on one Mn, it has 2 Ge at 2.65 Å and 2 Te at 2.96 to 3.00 Å, where Y had 2 Ge at 2.92 Å and 4 Te at 3.04 to 3.14 Å (of which 2 Te are now 3.52 Å away), and lies 0.5 Å off the site.", "In HSE06 some of the charge is in a band at a charge of +4, +2, +1, 0 and −2, so those are left out.", "These further numbers aren't settled. A state at a charge of 0 isn't counted, since some of the charge is in a band. If it is counted, then by HSE06's own states, at +4, +2, +1, 0, −1 and −2, (0/−1) lies 5.04 eV inside the valence band. A level so far inside a band says little of the defect, since one of its two states is then far from the lowest at its charge. The energy of so spread an electron depends on the cell. At its one k-point, the perfect crystal's lowest empty level lies 0.25 eV above the conduction-band bottom, and the electron gains up to 0.08 eV by exchange with itself. The energy of so spread a hole depends on the cell. At its one k-point, the perfect crystal's highest filled level lies 0.43 eV below the valence-band top, and the hole gains up to 0.08 eV by exchange with itself.", "In r²SCAN+rVV10 the crystal's bands meet or nearly do, so its step to the valence-band top is rough.", "The remaining notes are on the crystal's structure and ground state.", "The ground state's bands, in r²SCAN+rVV10, touch or overlap only slightly, and that functional can close a real gap."]}, "run_times": {"this_property": ["Our DFT code, r²SCAN single point (9 atoms, 36 k-points): 16 s on 4 vCPUs (Intel Xeon).", "Our DFT code, r²SCAN single point (9 atoms, 300 k-points): 16 s on 16 vCPUs (Intel Xeon).", "Our DFT code, r²SCAN single point with band energies, 2 runs (9 atoms, 180 k-points): 9 s (bands at 27 k-points) and 21 s (bands at 233 k-points) on 16 vCPUs.", "Our DFT code, r²SCAN single point with band energies (9 atoms, 81 k-points, bands at 4 k-points): 22 s on 4 vCPUs (Intel Xeon).", "Our DFT code, HSE06 single point with band energies, 2 runs (9 atoms, 81 k-points, bands at 5 k-points): 3.5 to 4.8 min each on 16 vCPUs.", "Our DFT code, r²SCAN DFPT permittivity and Born charges with their ground state (9 atoms, 30 k-points): 2.5 min on 16 vCPUs (Intel Xeon).", "Our DFT code, r²SCAN DFPT Γ-point phonons with their ground state (9 atoms, 30 k-points): 4.7 min on 16 vCPUs (AMD EPYC).", "pydefect, finite-size charge corrections, 49 runs: 2 to 3 s each on 4 vCPUs, summing to 2.1 min.", "Its runs, timed or not, include those on the perfect crystal, and the semilocal search for the defect's structures."]}}